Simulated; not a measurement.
{"formula": "Ra2MnCl6", "space_group": "P2_1/c", "property": "magnetic ground state among collinear orders", "method": {"name": "r²SCAN+U+rVV10 (U = 1.7 eV on Mn)", "program": "dft", "known_error": "On oxides and halides with a U in our tests, it told rightly whether a magnet has a net moment or is an antiferromagnet in 158 of 184, missed measured ordered moments by 0.3 μB on average, and gave an order to 10 of 11 that really have none."}, "notes": ["The moments are spins alone, and a site's is that within a sphere whose radius is about 0.4 of its atom's shortest bond.", "The values with spin–orbit coupling rest on a further run, with no atom moved and the spins started along c. All the others leave it out.", "Nearly all the compounds of Ra from which the hull is built are copies of like elements' compounds, so a missing competing phase is likelier than usual.", "In our tests on five chlorides and bromides, the gap in r²SCAN with a U was up to 1.5 eV too narrow."], "caution": "Some of these results are doubtful; see the notes after them.", "structure": {"cell": {"a": 6.652, "b": 8.03, "c": 11.674, "beta": 122.73}, "sites": [["Ra", "4e", 0.2846, 0.097, 0.7405], ["Mn", "2a", 0, 0, 0], ["Cl", "4e", 0.175, 0.0166, 0.2513], ["Cl", "4e", 0.2091, 0.7141, 0.0433], ["Cl", "4e", 0.3567, 0.1655, 0.0387]], "relaxed_in": "r²SCAN+U+rVV10 (U = 1.7 eV on Mn)", "starting_structure": "a guess, made by putting other elements into another crystal's structure, with its cell estimated from like compounds, by learned potentials and a fit to DFT's volumes"}, "values": {"magnetic_order": "antiferromagnetic", "kind_of_order_is_decided_in_this_method": true, "net_moment_μB_per_formula_unit": 0.0, "site_moments_μB": {"Mn": [4.47, -4.47]}, "with_spin_orbit": {"sizes_of_spin_moments_μB": {"Mn": 4.47}}, "without_it_on_the_same_k_points": {"sizes_of_spin_moments_μB": {"Mn": 4.47}}, "list_of_orders": [{"order": "the ground state's order (spins opposed in none of the Mn–Mn pairs at 6.65 Å and all at 7.08 Å)", "energy_meV_per_magnetic_atom": -0.6}, {"order": "spins opposed in none of the Mn–Mn pairs at 6.65 Å and half at 7.08 Å", "energy_meV_per_magnetic_atom": -0.3}, {"order": "spins opposed in all of the Mn–Mn pairs at 6.65 Å and half at 7.08 Å", "energy_meV_per_magnetic_atom": -0.3}, {"order": "spins opposed in all of the Mn–Mn pairs at 6.65 Å and all at 7.08 Å", "energy_meV_per_magnetic_atom": -0.3}, {"order": "parallel spins", "energy_meV_per_magnetic_atom": 0}]}, "ground_state": {"method": "r²SCAN+U+rVV10", "program": "dft", "energy_above_hull_meV_per_atom": 2}, "notes_on_the_results": {"notes": ["By their coarse meshes of k-points, the list's energies can be several meV off.", "The lowest orders that were compared lie within 1 meV per magnetic atom of each other, so in this method the crystal would order only below about 10 K, if at all, unless other pairs of spins couple more strongly.", "Spins are parallel out to 6.65 Å, and opposed in all of the Mn–Mn pairs at 7.08 Å and in all at 7.24 Å. The spins form alternating (001) layers, 4.9 Å apart. With its spins parallel, the net moment is 5.00 μB per formula unit, which counts the spin outside the spheres too.", "This is the lowest state found from 11 collinear starts. The list's distances and energies, per Mn, are from rougher runs with fewer k-points, on the structure relaxed from parallel spins. With the full k-points, and relaxed only where that promised a gain, this state lies 0.6 meV per Mn below parallel spins. Relaxing this order promised next to no gain, so its structure is the one to which the parallel start relaxed. The list leaves out further states, from −0.3 up."]}}